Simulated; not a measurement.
{"formula": "HBO2", "space_group": "P2_1/c", "property": "Seebeck coefficient against doping and temperature", "of": {"carriers": "electrons"}, "method": {"name": "Boltzmann equation at a constant relaxation time, on r²SCAN's bands with spin–orbit coupling and without rVV10", "program": "The DFT code and BoltzTraP2 26.3.1", "known_error": "In our only tests with gaps over 1 eV in r²SCAN, on three oxides and TiCoSb, whose gaps reach 2.2 eV, it fell short of all 14 measured coefficients, typically by a third. Our checks add no k-points between the lines that a note describes, so a value can occasionally be off by several times what they show, above all where many bands cross near an edge, as in a supercell."}, "notes": ["Each mass is that of one parabolic band with as many electrons and the same conductivity or Seebeck coefficient.", "The values without an axis are for grains of all orientations side by side. In so low a symmetry the axes are the conductivity's principal ones, which are found anew at each doping and temperature.", "While one sign of carrier conducts, the coefficient depends on how the relaxation time changes with energy, and not on its length. The second set of values has scattering in proportion to the density of states, which in doped crystals missed measurements by more, nearly always falling short, and sometimes had the wrong sign.", "Doping only moves the Fermi level in the static crystal's bands, which is crude at 10²¹ per cm³. Phonon drag and polarons are left out, and whether the crystal can be so doped or so heated isn't calculated.", "The remaining notes are on the crystal's structure and ground state.", "The gap in r²SCAN+rVV10 is typically 20 to 30% too narrow, by our tests."], "caution": "Some of these results are doubtful; see the notes after them.", "structure": {"cell": {"a": 6.716, "b": 8.848, "c": 6.809, "beta": 94.88}, "sites": [["H", "4e", 0.0672, 0.1327, 0.455], ["H", "4e", 0.1248, 0.1322, 0.0036], ["H", "4e", 0.3147, 0.0428, 0.9177], ["B", "4e", 0.1705, 0.6633, 0.9035], ["B", "4e", 0.3293, 0.0434, 0.2335], ["B", "4e", 0.4793, 0.7099, 0.7642], ["O", "4e", 0.0152, 0.7169, 1.0007], ["O", "4e", 0.183, 0.5132, 0.8604], ["O", "4e", 0.219, 0.0449, 0.0225], ["O", "4e", 0.3165, 0.7378, 0.3552], ["O", "4e", 0.3771, 0.1956, 0.2887], ["O", "4e", 0.497, 0.5587, 0.722]], "relaxed_in": "r²SCAN+rVV10", "starting_structure": "a measured one from the Crystallography Open Database"}, "values": {"net_doping_per_cm3": [1e+18, 1e+19, 1e+20, 1e+21], "seebeck_coefficient_microvolt_per_K": {"300 K": [-422, -229, -78, -33], "600 K": [-513, -317, -141, -64], "900 K": [-576, -379, -196, -92]}, "seebeck_coefficient_with_scattering_by_density_of_states_microvolt_per_K": {"300 K": [-378, -188, -52, 8], "600 K": [-463, -268, -94, 21], "900 K": [-511, -314, -126, 12]}, "seebeck_coefficient_by_axis_microvolt_per_K": {"best conducting": {"300 K": [-422, -230, -78, -39], "600 K": [-514, -318, -142, -76], "900 K": [-580, -383, -202, -108]}, "second": {"300 K": [-421, -229, -77, -34], "600 K": [-512, -316, -139, -64], "900 K": [-570, -373, -187, -87]}, "third": {"300 K": [null, null, -77, -17], "600 K": [-514, -318, -142, -40], "900 K": [-577, -380, -198, -65]}}, "conductivity_over_relaxation_time_1e18_per_ohm_m_s": {"300 K": [0.049, 0.49, 4.8, 31], "600 K": [0.048, 0.48, 4.6, 30], "900 K": [0.045, 0.45, 4.3, 29]}, "conductivity_over_relaxation_time_by_axis_1e18_per_ohm_m_s": {"best conducting": {"300 K": [0.058, 0.58, 5.7, 43], "600 K": [0.057, 0.57, 5.6, 42], "900 K": [0.054, 0.54, 5.2, 40]}, "second": {"300 K": [0.047, 0.47, 4.5, 29], "600 K": [0.045, 0.45, 4.4, 28], "900 K": [0.042, 0.42, 3.9, 26]}, "third": {"300 K": [null, null, 4.1, 21], "600 K": [0.041, 0.41, 4.0, 22], "900 K": [0.039, 0.39, 3.7, 21]}}, "fermi_level_above_the_conduction_band_bottom_eV": {"300 K": [-0.06, 0.01, 0.13, 0.44], "600 K": [-0.18, -0.05, 0.11, 0.42], "900 K": [-0.32, -0.14, 0.07, 0.4]}, "conductivity_mass_in_electron_masses": {"300 K": [0.57, 0.57, 0.59, 0.91], "600 K": [0.59, 0.59, 0.61, 0.93], "900 K": [0.63, 0.63, 0.66, 0.97]}, "seebeck_mass_in_electron_masses": {"300 K": [0.57, 0.57, 0.58, 1.1], "600 K": [0.58, 0.58, 0.6, 1.1], "900 K": [0.63, 0.63, 0.67, 1.1]}, "highest_power_factor_over_relaxation_time_1e10_W_per_m_K2_s": {"300 K": 3.3, "600 K": 12, "900 K": 24}, "doping_at_that_power_factor_per_cm3": {"300 K": 1e+21, "600 K": 1e+21, "900 K": 1e+21}, "seebeck_coefficient_at_that_power_factor_microvolt_per_K": {"300 K": -33, "600 K": -64, "900 K": -92}, "with_a_coefficient_of_at_least_100_microvolt_per_K": {"highest_power_factor_over_relaxation_time_1e10_W_per_m_K2_s": {"300 K": 3.2, "600 K": 9.4, "900 K": 23}, "doping_at_that_power_factor_per_cm3": {"300 K": 4e+19, "600 K": 2e+20, "900 K": 7e+20}, "seebeck_coefficient_at_that_power_factor_microvolt_per_K": {"300 K": -133, "600 K": -101, "900 K": -100}}, "gap_of_these_bands_eV": 7.28}, "ground_state": {"method": "r²SCAN+rVV10", "program": "dft", "energy_above_hull_meV_per_atom": 0, "magnetic_order": "none"}, "notes_on_the_results": {"notes": ["The bands have a gap of 7.28 eV, against a gap of 7.28 eV without spin–orbit coupling. Without spin–orbit coupling the ground state has a narrower gap, of 7.16 eV, but these bands' own was kept.", "Within 0.3 eV of their bottom, the conduction bands have minima at Γ (one valley).", "The sums count the calculated bands' states within 1.2 eV of the band edges, with BoltzTraP2's limit on the Fermi function's argument (fd._FD_XMAX) set to 60. For the second set, our script finds the mean squared velocity at each energy in bins of 0.005 meV, on up to eight randomly shifted k-meshes.", "BoltzTraP2 interpolated the bands from 354 k-points that symmetry leaves distinct, and misses further points near the edges by about 1 meV. The crystal's lattice planes lie up to 8.8 Å apart, so each k-point near a band edge was put on a line of 12 across the zone, at right angles to those planes. As a check, the sums were repeated with lines of half as many, and with a Fourier series that is smoother from one line to the next, each time with other random shifts. That changes the given tables of Seebeck coefficients and conductivities by 4% or less, with a coefficient's size taken as at least 86 μV/K and at most 500. Any that it changes by over 5%, or doesn't give, is null, as is an axis's coefficient wherever its conductivity is. So is any mass or power factor that rests on one, or itself changes by over 10%, or whose best doping isn't settled.", "The highest power factor is sought among the dopings of 10¹⁷ to 10²¹ per cm³ that give the coefficient the carriers' own sign, and leave the Fermi level within 0.5 eV of the gap. At 300, 600 and 900 K it is still rising at one of those limits. At 300, 600 and 900 K its coefficient is under 100 μV/K in size, so the carriers' own conduction of heat would leave a poor thermoelectric.", "The remaining notes are on the crystal's structure and ground state.", "Its volume ends 5% smaller than in the measured structure from which it began. The calculation leaves out thermal and zero-point expansion."]}, "run_times": {"this_property": ["r²SCAN single point (48 atoms, 24 k-points): 20 s on 4 vCPUs (AMD EPYC).", "r²SCAN single point (48 atoms, 96 k-points): 14 s on 16 vCPUs (AMD EPYC).", "r²SCAN single point with band energies, 2 runs (48 atoms, 24 k-points): 9 s (bands at 22 k-points) and 16 s (bands at 69 k-points) on 16 vCPUs (AMD EPYC).", "r²SCAN+SOC single point with band energies, 3 runs (48 atoms, 24 k-points): from 23 s (bands at 40 k-points) to 85 s (bands at 80 k-points) on 16 vCPUs, summing to 2.7 min.", "r²SCAN+SOC single point with band energies, 2 runs (48 atoms, 24 k-points, bands at 122 k-points): 3.1 min each on 16 vCPUs (Intel Xeon).", "BoltzTraP2, band interpolation and Boltzmann transport, 3 runs (48 atoms, 27 bands): from 28 s (354 irreducible k-points) to 29 s (242 irreducible k-points) on 4 vCPUs (AMD EPYC), summing to 86 s.", "BoltzTraP2, band interpolation and search for valleys (48 atoms, 27 bands, 116 irreducible k-points): 4 s on 4 vCPUs (AMD EPYC).", "Together these used 2.7 vCPU-hours."]}}